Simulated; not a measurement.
{"formula": "Ti2NiIr2AuAl2", "space_group": "P-4m2", "property": "magnetic moments under pressure", "method": {"name": "r²SCAN, from cells of slightly less and more volume with the shape and atoms relaxed, at 0 K", "program": "dft", "known_error": "In our tests of r²SCAN on three strongly magnetic metals, the net moment's fall with pressure was within 12% of the measured one in two of them, but three times too small in YFe₂, and in 29 crystals whose d ln m/d ln V was 1 or more, another meta-GGA found no magnetic order in half, and typically differed by a factor of two in the rest."}, "notes": ["The values leave out spin–orbit coupling.", "The remaining notes are on the crystal's structure and ground state.", "r²SCAN can give a metal moments that are too large, or that the real one lacks, and can choose the wrong order."], "caution": "The crystal's structure or ground state is in some doubt; see the notes after the results.", "values": {"log_moment_slope_with_log_volume": 0.61, "hydrostatic_bulk_modulus_GPa": 202}, "structure": {"cell": {"a": 4.032, "c": 7.068}, "sites": [["Ti", "2g", 0, 0.5, 0.2335], ["Ni", "1a", 0, 0, 0], ["Ir", "1b", 0.5, 0.5, 0], ["Ir", "1d", 0, 0, 0.5], ["Au", "1c", 0.5, 0.5, 0.5], ["Al", "2g", 0, 0.5, 0.7665]], "relaxed_in": "r²SCAN", "starting_structure": "a calculated one from the Open Quantum Materials Database"}, "ground_state": {"method": "r²SCAN", "program": "dft", "energy_above_hull_meV_per_atom": 89, "magnetic_order": "ferromagnetic", "kind_of_order_is_decided_in_this_method": false}, "notes_on_the_results": {"notes": ["With 2% less and more volume (steps of 0.02 in ln V), and the shape and atoms relaxed, in the same magnetic order, the pressure changes by +4.23 and −3.86 GPa, which is a bulk modulus of 202 GPa. Each 1% of volume changes a by 0.37% and c by 0.26%.", "The integral of the spin density's size, which is 0.15 μB per atom, changes by −1.15% when squeezed and by +1.28% when stretched, so d ln m/d ln V is 0.61. The net moment changes by −0.007 and +0.008 μB per formula unit.", "The remaining notes are on the crystal's structure and ground state.", "The magnetic order is undecided, since the lowest states are too close to rank with confidence."]}, "run_times": {"this_property": ["r²SCAN relaxation in a fixed cell, 7 runs (8 atoms, 720 k-points, spin-polarised): from 14 s to 48 s (both of those: 2 steps) on 16 vCPUs, summing to 3.7 min."]}}